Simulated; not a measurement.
{"formula": "SrIrF5", "space_group": "C2/c", "property": "Mössbauer parameters", "of": {"nucleus": "193Ir"}, "method": {"name": "r²SCAN", "program": "dft", "known_error": "These runs use's own PAW data, which differ from the ground state's."}, "notes": ["Spin–orbit coupling is left out, which can move the gradients at and beside Ir. In our tests it moved some heavy elements' by next to nothing, and Bi's in Bi₂Se₃ by over half.", "Where the asymmetry is near 1, the signs and Vzz's axis say little.", "The remaining notes are on the crystal's structure and ground state.", "In our tests on compounds of Rh, Ir, Pd, Pt or Au with oxygen or a halogen, the gap in r²SCAN was typically 30 to 50% narrower than HSE06's, which may itself be too wide.", "With spin–orbit coupling a gap in r²SCAN is usually too narrow, so it needn't be nearer the real one than the gap without."], "values": {"sites": {"Ir": {"isomer_shift_mm_per_s": -3.27, "quadrupole_splitting_mm_per_s": -4.28, "Vzz_1e21_V_per_m2": -24.5, "asymmetry": 0.92, "Vzz_axis": "towards a neighbouring F"}}}, "structure": {"cell": {"a": 9.494, "b": 6.921, "c": 7.804, "beta": 114.22}, "sites": [["Sr", "4e", 0, 0.4585, 0.25], ["Ir", "4a", 0, 0, 0], ["F", "4e", 0, 0.0863, 0.25], ["F", "8f", 0.0105, 0.2886, 0.9721], ["F", "8f", 0.229, 0.0237, 0.6176]], "relaxed_in": "r²SCAN", "starting_structure": "a calculated one from the Alexandria database"}, "ground_state": {"method": "r²SCAN", "program": "dft", "energy_above_hull_meV_per_atom": 94, "magnetic_order": "none"}, "notes_on_the_results": {"notes": ["The parameters are for atoms at rest. Velocities are for the γ ray of 73 keV. The splitting has the sign of eQVzz, for the ground level's tabulated quadrupole moment Q of +751 mb (Stone, IAEA, INDC(NDS)-0833, 2021).", "By Löwdin's projections in the DFT code, Ir's d orbitals hold 7.11 electrons, and dxy + dx²−y² − (dxz + dyz)/2 − dz² is −0.09, with z along the axis of Vzz. These counts move charge from anions to cations, so they compare only between sites with like neighbours, and to about 0.03 electron. A positive imbalance makes Vzz more positive, but uneven p orbitals, which aren't counted, often outweigh it.", "The isomer shift is against Ir metal, from the density at the nucleus by a straight line that is fitted to the measured shifts of 7 sites. So few sites make the known error itself unsure, and five of them are complex ions, which we calculated in salts of our own choice."]}, "run_times": {"this_property": ["r²SCAN single point with electric field gradients (14 atoms, 192 k-points): 20 s on 4 vCPUs (Intel Xeon).", "r²SCAN single point (14 atoms, 192 k-points): 9 s on 16 vCPUs (AMD EPYC).", "Together these used 3.7 vCPU-minutes."]}}